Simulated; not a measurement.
{"formula": "Ba2HoTaO6", "space_group": "I4/m", "property": "phonon spectrum", "method": {"name": "harmonic phonons by finite displacements in r²SCAN", "program": "Our DFT code for the forces and phonopy 4.13 for the interpolation, with our own scripts for the force constants and sums", "known_error": "In our tests of r²SCAN on insulators without moments, the highest optical frequency at Γ, without any longitudinal shift, was typically 1.3% from the measured one (91 crystals) and the entropy at 298 K 1.2% (62), with nine in ten within about 6 and 4%, but one soft polar mode was 30% too low."}, "notes": ["The force constants are from frozen waves at 4 distinct wavevectors, on a superlattice that is at least 11 Å across.", "The LO–TO splitting is from Born charges and ε∞ found by perturbation theory in our DFT code with r²SCAN.", "The sums over the modes are given whether or not the crystal survives to each temperature, and leave out anharmonicity and thermal expansion.", "The sums also lack the part of the 4f electrons that are held in the core.", "An instability between the calculated wavevectors could be missed, as could a weak one to a uniform strain.", "The Debye temperature is that of a Debye spectrum with the same mean frequency, and can lie far from the usual one, which rests on the sound waves.", "Wavevectors q are in the reciprocal axes of the conventional cell.", "Our tests of these vibrations against measurement had no crystal with a partly filled 4f shell in the core.", "The values leave out spin–orbit coupling.", "The remaining notes are on the crystal's structure and ground state.", "Ho is calculated as trivalent, with its 4f electrons held in the core, so their moment and levels are left out. Its PAW file is pslibrary's, regenerated with an added f projector that was set by agreement with VASP.", "The gap in r²SCAN is usually too narrow, but the 4f levels that are left out, above all Pr's and Tb's, can really lie inside a wide gap, and make the real one narrower still.", "With spin–orbit coupling a gap in r²SCAN is usually too narrow, so it needn't be nearer the real one than the gap without.", "The ground state's values with spin–orbit coupling are our DFT code's without it, plus the changes that VASP finds in r²SCAN, since our DFT code can't add it with our PAW files that hold 4f electrons in the core."], "caution": "Some of these results are doubtful; see the notes after them.", "values": {"has_imaginary_modes": false, "highest_frequency_cm-1": 822, "optical_frequencies_at_gamma_cm-1": [23, 23, 97, 101, 101, 101, 101, 104, 106, 173, 173, 176, 205, 205, 211, 245, 246, 246, 384, 384, 386, 528, 528, 530, 580, 581, 822], "frequencies_at_zone_boundary_cm-1": {"q = (1/2, 1/2, 0)": [63, 77, 80, 81, 81, 91, 94, 96, 107, 132, 168, 176, 176, 213, 215, 216, 220, 239, 308, 310, 337, 340, 406, 423, 512, 518, 518, 587, 723, 803], "q = (0, 0, 1)": [74, 74, 80, 80, 80, 88, 93, 93, 107, 148, 168, 168, 173, 214, 214, 218, 218, 238, 306, 306, 337, 337, 409, 424, 514, 517, 517, 588, 724, 802], "q = (1/2, 0, 1/2)": [75, 76, 80, 81, 83, 84, 123, 130, 132, 134, 142, 165, 174, 180, 182, 184, 235, 244, 290, 299, 354, 359, 397, 413, 547, 548, 566, 567, 736, 793]}, "dispersion_cm-1": {"(ζ, 0, 0)": {"ζ = 0": [0, 0, 0, 23, 23, 97, 101, 101, 101, 104, 106, 120, 173, 176, 202, 205, 211, 214, 245, 246, 384, 384, 384, 386, 528, 530, 580, 581, 688, 822], "ζ = 1/2*": [66, 67, 78, 84, 90, 96, 109, 128, 134, 138, 140, 147, 168, 182, 199, 208, 242, 258, 273, 283, 348, 363, 405, 406, 533, 546, 563, 570, 732, 806], "ζ = 1": [74, 74, 80, 80, 80, 88, 93, 93, 107, 148, 168, 168, 173, 214, 214, 218, 218, 238, 306, 306, 337, 337, 409, 424, 514, 517, 517, 588, 724, 802]}, "(ζ, ζ, 0)": {"ζ = 0": [0, 0, 0, 23, 23, 97, 101, 101, 101, 104, 106, 120, 173, 176, 202, 205, 211, 214, 245, 246, 384, 384, 384, 386, 528, 530, 580, 581, 688, 822], "ζ = 1/4*": [36, 57, 70, 91, 91, 91, 102, 103, 107, 127, 131, 153, 167, 187, 188, 219, 223, 224, 268, 270, 368, 370, 395, 404, 528, 531, 554, 590, 715, 814], "ζ = 1/2": [63, 77, 80, 81, 81, 91, 94, 96, 107, 132, 168, 176, 176, 213, 215, 216, 220, 239, 308, 310, 337, 340, 406, 423, 512, 518, 518, 587, 723, 803]}, "(0, 0, ζ)": {"ζ = 0": [0, 0, 0, 23, 23, 97, 101, 101, 101, 101, 104, 122, 173, 173, 205, 205, 211, 214, 246, 246, 384, 384, 386, 387, 528, 528, 580, 581, 690, 822], "ζ = 1/2*": [52, 52, 79, 88, 88, 93, 100, 100, 117, 121, 121, 145, 166, 184, 184, 221, 221, 225, 267, 267, 368, 368, 398, 405, 523, 523, 555, 584, 711, 806], "ζ = 1": [74, 74, 80, 80, 80, 88, 93, 93, 107, 148, 168, 168, 173, 214, 214, 218, 218, 238, 306, 306, 337, 337, 409, 424, 514, 517, 517, 588, 724, 802]}}, "density_of_states": {"bin_width_cm-1": 50, "percent_of_modes": [1, 20, 15, 13, 10, 7, 4, 5, 5, 0, 8, 5, 0, 0, 3, 2, 2]}, "mean_frequency_cm-1": 277, "mean_frequency_by_element_cm-1": {"Ba": 96, "Ho": 152, "Ta": 182, "O": 373}, "debye_temperature_of_the_mean_frequency_K": 531, "widest_gap_cm-1": 98, "branch_groups": [{"branches": 24, "range_cm-1": [0, 424], "kinetic_energy_percent": {"O": 50, "Ba": 25, "Ho": 12, "Ta": 12}}, {"branches": 4, "range_cm-1": [512, 590], "kinetic_energy_percent": {"O": 99}}, {"branches": 1, "range_cm-1": [688, 740], "kinetic_energy_percent": {"O": 97}}, {"branches": 1, "range_cm-1": [791, 822], "kinetic_energy_percent": {"O": 100}}], "zero_point_energy_meV_per_atom": 51.4, "vibrational_free_energy_meV_per_atom": {"50 K": 51, "100 K": 48, "200 K": 33, "298 K": 10, "600 K": -101, "1000 K": -305}, "vibrational_entropy_J_per_K_mol_atoms": {"50 K": 2.7, "100 K": 8.7, "200 K": 19.1, "298 K": 26.8, "600 K": 42.5, "1000 K": 54.8}, "isochoric_heat_capacity_J_per_K_mol_atoms": {"50 K": 5.7, "100 K": 11.8, "200 K": 17.9, "298 K": 20.8, "600 K": 23.7, "1000 K": 24.5}, "isochoric_specific_heat_at_298_K_J_per_g_K": 0.29, "mean_on_site_force_constant_N_per_m": {"Ba": 90, "Ho": 265, "Ta": 465, "O": 170}, "rms_displacement_along_one_axis_at_298_K_Å": null, "rms_displacement_along_one_axis_at_0_K_Å": null, "rms_displacement_by_axis_at_298_K_Å": null}, "structure": {"cell": {"a": 5.954, "c": 8.454}, "sites": [["Ba", "4d", 0, 0.5, 0.25], ["Ho", "2a", 0, 0, 0], ["Ta", "2b", 0, 0, 0.5], ["O", "4e", 0, 0, 0.2638], ["O", "8h", 0.2423, 0.2856, 0]], "relaxed_in": "r²SCAN", "starting_structure": "a calculated one from the Materials Project"}, "ground_state": {"method": "r²SCAN", "program": "our DFT code", "energy_above_hull_meV_per_atom": 0, "magnetic_order_without_4f_moments": "none"}, "notes_on_the_results": {"notes": ["No mode is imaginary at the wavevectors that were calculated. Between them the interpolation dips to 4i cm⁻¹ in a few modes, which is probably its own error.", "The optical frequencies at Γ are without the shift of the longitudinal modes, which takes none above the highest.", "The zone's boundary is listed only where a wave doubles the cell. The softest mode there has 59% of its kinetic energy on O and 41% on Ba. O moves furthest.", "The displacements are unsettled and may be far off, and the sums at 50 to 200 K are less sure than the rest, since they rest on the longest waves, which the interpolation makes too soft.", "The dispersion's lines are in the reciprocal axes of the conventional cell, and run from Γ up to the wave that doubles the primitive cell. A point with * is interpolated, which is least sure for the lowest branches, and can make a real mode imaginary. At ζ = 0 the longitudinal modes have their shift for that direction. Here the interpolation may well make the lowest modes too soft.", "The remaining notes are on the crystal's structure and ground state.", "The ground state's band edges weren't searched for again with spin–orbit coupling, so its gap with that may be too wide."]}, "run_times": {"this_property": ["Our DFT code, r²SCAN single point, 47 runs: from 14 s (10 atoms, 4×4×4 k-mesh) to 37 s (20 atoms, 32 k-points) on 4 vCPUs (AMD EPYC), summing to 21 min.", "Our DFT code, r²SCAN DFPT permittivity and Born charges with their ground state (10 atoms, 4×4×4 k-mesh, 4×4×4 k-mesh for the field's response in a reduced basis, 288-point k-mesh for the sum of the electric susceptibility): 79 s on 16 vCPUs (AMD EPYC).", "phonopy, phonon spectrum and thermal properties from given force constants (10 atoms): 6 s on 4 vCPUs (AMD EPYC).", "phonopy, phonon density of states from given force constants (10 atoms): 4 s on 4 vCPUs (AMD EPYC).", "phonopy, phonon dispersion from given force constants (10 atoms): 2 s on 4 vCPUs (AMD EPYC).", "Together these used 1.7 vCPU-hours."]}}